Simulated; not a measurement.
{"series": "A free film of a compound in the phase polar orthorhombic (Pca2₁) with (101) faces, 8 layers of cations thick, at its crystal's own lattice, with 3 × (O added as a peroxide) on each face of the cell", "what_changes": "the compound", "about": "These values are gathered from the members' own records, and the series may have further members that aren't given here. A pair of members is compared in the methods that have both. The methods disagree on it if two put it in opposite orders, each by more than any stated margin, and it's otherwise too close to tell if one is within that margin. Signs are counted likewise. A percentage is null where the mean size is within the margin. Agreement between methods doesn't show that they're right.", "quantities": [{"quantity": "the film's energy over the compound's usual crystal, against free O2 at 0 K, in meV per cation", "methods_and_checks": ["Single points, in VASP unless another code is named, on r²SCAN+rVV10 structures that the learned potential PET-MAD searched, at 0 K with static nuclei. One-shot HSE06 is HSE06's energy and levels on r²SCAN+rVV10's orbitals, without self-consistency. It hasn't been checked against measurements. A search with twice the effort, from another seed, found a lower form, by over 0.02 J/m², in 3 of 34 films with an ending or moved ions that keep their phase. The largest gain was 0.09 J/m², or 8% of their mean surface energy. The records give the forms so found, but a film with no such start may have missed as much."], "members": [{"member": "HfO2", "note": "Its faces have over 11 μC/cm² of uncancelled charge. The bare film that its change counts from is only metastable, 0.27 J/m² over one that has left the phase, in r²SCAN+rVV10.", "r²SCAN+rVV10": 786.8, "r²SCAN": 763.1, "PBEsol": 680.3, "LDA": 637.8, "one-shot HSE06": 782.1}, {"member": "ZrO2", "note": "Its faces have over 11 μC/cm² of uncancelled charge. The bare film that its change counts from is only metastable, 0.24 J/m² over one that has left the phase, in r²SCAN+rVV10.", "r²SCAN+rVV10": 713.8, "r²SCAN": 694.9, "PBEsol": 615.1, "LDA": 567.4, "one-shot HSE06": 724.9}, {"member": "Hf0.5Zr0.5O2", "note": "Its faces have over 11 μC/cm² of uncancelled charge. The bare film that its change counts from is only metastable, 0.21 J/m² over one that has left the phase, in r²SCAN+rVV10.", "r²SCAN+rVV10": 744.4, "r²SCAN": 722.6, "PBEsol": 644.2, "LDA": 600.1, "one-shot HSE06": 747.7}], "agreement": {"margin": 3.0, "all methods": {"on_each_member's_sign": {"agree": 3, "disagree": 0}, "on_each_pair's_order": {"agree": 3, "disagree": 0}}, "r²SCAN against r²SCAN+rVV10": {"on_each_member's_sign": {"agree": 3, "disagree": 0}, "on_each_pair's_order": {"agree": 3, "disagree": 0}, "mean_difference": -21.5, "mean_absolute_difference_as_percent_of_the_mean_size": 2.9, "mean_absolute_difference_in_changes_between_members_as_percent_of_their_mean_size": 6.6}, "PBEsol against r²SCAN+rVV10": {"on_each_member's_sign": {"agree": 3, "disagree": 0}, "on_each_pair's_order": {"agree": 3, "disagree": 0}, "mean_difference": -102.0, "mean_absolute_difference_as_percent_of_the_mean_size": 13.6, "mean_absolute_difference_in_changes_between_members_as_percent_of_their_mean_size": 10.7}, "LDA against r²SCAN+rVV10": {"on_each_member's_sign": {"agree": 3, "disagree": 0}, "on_each_pair's_order": {"agree": 3, "disagree": 0}, "mean_difference": -147.0, "mean_absolute_difference_as_percent_of_the_mean_size": 19.6, "mean_absolute_difference_in_changes_between_members_as_percent_of_their_mean_size": 6.4}, "one-shot HSE06 against r²SCAN+rVV10": {"on_each_member's_sign": {"agree": 3, "disagree": 0}, "on_each_pair's_order": {"agree": 3, "disagree": 0}, "mean_difference": 3.23, "mean_absolute_difference_as_percent_of_the_mean_size": 0.9, "mean_absolute_difference_in_changes_between_members_as_percent_of_their_mean_size": 21.6}}}, {"quantity": "the film's gap, in eV", "methods_and_checks": ["Single points, in VASP unless another code is named, on r²SCAN+rVV10 structures that the learned potential PET-MAD searched, at 0 K with static nuclei. One-shot HSE06 is HSE06's energy and levels on r²SCAN+rVV10's orbitals, without self-consistency. The crystals' ionisation energies in HSE06, one-shot or self-consistent, against 9 from photoemission on oxides and GaN: 7% off on average (our mark is 10%), and 3 are too large in size; the changes between them are 71% off (mark 50%), and 24 of 27 go the right way. This missed our marks. A search with twice the effort, from another seed, found a lower form, by over 0.02 J/m², in 3 of 34 films with an ending or moved ions that keep their phase. The largest gain was 0.09 J/m², or 8% of their mean surface energy. The records give the forms so found, but a film with no such start may have missed as much. One-shot gaps are wider than self-consistent ones by 10% in TiO2, 32% in CeO2, and within 5% of them in our other compounds that had both."], "members": [{"member": "HfO2", "note": "Its faces have over 11 μC/cm² of uncancelled charge. The bare film that its change counts from is only metastable, 0.27 J/m² over one that has left the phase, in r²SCAN+rVV10.", "r²SCAN+rVV10": 1.8, "one-shot HSE06": 3.29}, {"member": "ZrO2", "note": "Its faces have over 11 μC/cm² of uncancelled charge. The bare film that its change counts from is only metastable, 0.24 J/m² over one that has left the phase, in r²SCAN+rVV10.", "r²SCAN+rVV10": 1.72, "one-shot HSE06": 3.12}, {"member": "Hf0.5Zr0.5O2", "note": "Its faces have over 11 μC/cm² of uncancelled charge. The bare film that its change counts from is only metastable, 0.21 J/m² over one that has left the phase, in r²SCAN+rVV10.", "r²SCAN+rVV10": 1.94, "one-shot HSE06": 3.37}], "agreement": {"margin": 0.05, "one-shot HSE06 against r²SCAN+rVV10": {"on_each_member's_sign": {"agree": 3, "disagree": 0}, "on_each_pair's_order": {"agree": 3, "disagree": 0}, "mean_difference": 1.44, "mean_absolute_difference_as_percent_of_the_mean_size": 79.1, "mean_absolute_difference_in_changes_between_members_as_percent_of_their_mean_size": 40.9}}}, {"quantity": "the energy of the change from the bare film, against free O2 at 0 K, in eV for each (O added as a peroxide)", "methods_and_checks": ["Single points, in VASP unless another code is named, on r²SCAN+rVV10 structures that the learned potential PET-MAD searched, at 0 K with static nuclei. One-shot HSE06 is HSE06's energy and levels on r²SCAN+rVV10's orbitals, without self-consistency. It hasn't been checked against measurements. A search with twice the effort, from another seed, found a lower form, by over 0.02 J/m², in 3 of 34 films with an ending or moved ions that keep their phase. The largest gain was 0.09 J/m², or 8% of their mean surface energy. The records give the forms so found, but a film with no such start may have missed as much."], "members": [{"member": "HfO2", "note": "Its faces have over 11 μC/cm² of uncancelled charge. The bare film that its change counts from is only metastable, 0.27 J/m² over one that has left the phase, in r²SCAN+rVV10.", "r²SCAN+rVV10": 0.184, "r²SCAN": 0.282, "PBEsol": 0.163, "LDA": -0.099, "one-shot HSE06": 0.432}, {"member": "ZrO2", "note": "Its faces have over 11 μC/cm² of uncancelled charge. The bare film that its change counts from is only metastable, 0.24 J/m² over one that has left the phase, in r²SCAN+rVV10.", "r²SCAN+rVV10": 0.158, "r²SCAN": 0.253, "PBEsol": 0.125, "LDA": -0.154, "one-shot HSE06": 0.394}, {"member": "Hf0.5Zr0.5O2", "note": "Its faces have over 11 μC/cm² of uncancelled charge. The bare film that its change counts from is only metastable, 0.21 J/m² over one that has left the phase, in r²SCAN+rVV10.", "r²SCAN+rVV10": 0.192, "r²SCAN": 0.287, "PBEsol": 0.168, "LDA": -0.089, "one-shot HSE06": 0.437}], "agreement": {"margin": 0.03, "all methods": {"on_each_member's_sign": {"agree": 0, "disagree": 3}, "on_each_pair's_order": {"agree": 1, "disagree": 0, "too_close_to_tell": 2}}, "r²SCAN against r²SCAN+rVV10": {"on_each_member's_sign": {"agree": 3, "disagree": 0}, "on_each_pair's_order": {"agree": 1, "disagree": 0, "too_close_to_tell": 2}, "mean_difference": 0.096, "mean_absolute_difference_as_percent_of_the_mean_size": 53.9, "mean_absolute_difference_in_changes_between_members_as_percent_of_their_mean_size": null}, "PBEsol against r²SCAN+rVV10": {"on_each_member's_sign": {"agree": 3, "disagree": 0}, "on_each_pair's_order": {"agree": 1, "disagree": 0, "too_close_to_tell": 2}, "mean_difference": -0.026, "mean_absolute_difference_as_percent_of_the_mean_size": 14.6, "mean_absolute_difference_in_changes_between_members_as_percent_of_their_mean_size": null}, "LDA against r²SCAN+rVV10": {"on_each_member's_sign": {"agree": 0, "disagree": 3}, "on_each_pair's_order": {"agree": 1, "disagree": 0, "too_close_to_tell": 2}, "mean_difference": -0.292, "mean_absolute_difference_as_percent_of_the_mean_size": 164.0, "mean_absolute_difference_in_changes_between_members_as_percent_of_their_mean_size": null}, "one-shot HSE06 against r²SCAN+rVV10": {"on_each_member's_sign": {"agree": 3, "disagree": 0}, "on_each_pair's_order": {"agree": 1, "disagree": 0, "too_close_to_tell": 2}, "mean_difference": 0.243, "mean_absolute_difference_as_percent_of_the_mean_size": 136.5, "mean_absolute_difference_in_changes_between_members_as_percent_of_their_mean_size": null}}}, {"quantity": "the vacuum's level beside the polarisation's negative face, over that beside its positive one, in eV", "methods_and_checks": ["Single points, in VASP unless another code is named, on r²SCAN+rVV10 structures that the learned potential PET-MAD searched, at 0 K with static nuclei. One-shot HSE06 is HSE06's energy and levels on r²SCAN+rVV10's orbitals, without self-consistency. It hasn't been checked against measurements. A search with twice the effort, from another seed, found a lower form, by over 0.02 J/m², in 3 of 34 films with an ending or moved ions that keep their phase. The largest gain was 0.09 J/m², or 8% of their mean surface energy. The records give the forms so found, but a film with no such start may have missed as much."], "members": [{"member": "HfO2", "note": "Its faces have over 11 μC/cm² of uncancelled charge. The bare film that its change counts from is only metastable, 0.27 J/m² over one that has left the phase, in r²SCAN+rVV10.", "r²SCAN+rVV10": 2.18, "r²SCAN": 2.19, "PBEsol": 2.02, "LDA": 2.01}, {"member": "ZrO2", "note": "Its faces have over 11 μC/cm² of uncancelled charge. The bare film that its change counts from is only metastable, 0.24 J/m² over one that has left the phase, in r²SCAN+rVV10.", "r²SCAN+rVV10": 1.95, "r²SCAN": 1.95, "PBEsol": 1.81, "LDA": 1.82}, {"member": "Hf0.5Zr0.5O2", "note": "Its faces have over 11 μC/cm² of uncancelled charge. The bare film that its change counts from is only metastable, 0.21 J/m² over one that has left the phase, in r²SCAN+rVV10.", "r²SCAN+rVV10": 1.91, "r²SCAN": 1.91, "PBEsol": 1.77, "LDA": 1.77}], "agreement": {"margin": 0.05, "all methods": {"on_each_member's_sign": {"agree": 3, "disagree": 0}, "on_each_pair's_order": {"agree": 2, "disagree": 0, "too_close_to_tell": 1}}, "r²SCAN against r²SCAN+rVV10": {"on_each_member's_sign": {"agree": 3, "disagree": 0}, "on_each_pair's_order": {"agree": 2, "disagree": 0, "too_close_to_tell": 1}, "mean_difference": 0.00333, "mean_absolute_difference_as_percent_of_the_mean_size": 0.2, "mean_absolute_difference_in_changes_between_members_as_percent_of_their_mean_size": 3.7}, "PBEsol against r²SCAN+rVV10": {"on_each_member's_sign": {"agree": 3, "disagree": 0}, "on_each_pair's_order": {"agree": 2, "disagree": 0, "too_close_to_tell": 1}, "mean_difference": -0.147, "mean_absolute_difference_as_percent_of_the_mean_size": 7.3, "mean_absolute_difference_in_changes_between_members_as_percent_of_their_mean_size": 7.4}, "LDA against r²SCAN+rVV10": {"on_each_member's_sign": {"agree": 3, "disagree": 0}, "on_each_pair's_order": {"agree": 2, "disagree": 0, "too_close_to_tell": 1}, "mean_difference": -0.147, "mean_absolute_difference_as_percent_of_the_mean_size": 7.3, "mean_absolute_difference_in_changes_between_members_as_percent_of_their_mean_size": 14.8}}}, {"quantity": "the polar shift in the film's middle, as a percentage of the crystal's", "methods_and_checks": ["Single points, in VASP unless another code is named, on r²SCAN+rVV10 structures that the learned potential PET-MAD searched, at 0 K with static nuclei. One-shot HSE06 is HSE06's energy and levels on r²SCAN+rVV10's orbitals, without self-consistency. It hasn't been checked against measurements. A search with twice the effort, from another seed, found a lower form, by over 0.02 J/m², in 3 of 34 films with an ending or moved ions that keep their phase. The largest gain was 0.09 J/m², or 8% of their mean surface energy. The records give the forms so found, but a film with no such start may have missed as much."], "members": [{"member": "HfO2", "note": "Its faces have over 11 μC/cm² of uncancelled charge. The bare film that its change counts from is only metastable, 0.27 J/m² over one that has left the phase, in r²SCAN+rVV10.", "r²SCAN+rVV10": 53.0}, {"member": "ZrO2", "note": "Its faces have over 11 μC/cm² of uncancelled charge. The bare film that its change counts from is only metastable, 0.24 J/m² over one that has left the phase, in r²SCAN+rVV10.", "r²SCAN+rVV10": 51.0}, {"member": "Hf0.5Zr0.5O2", "note": "Its faces have over 11 μC/cm² of uncancelled charge. The bare film that its change counts from is only metastable, 0.21 J/m² over one that has left the phase, in r²SCAN+rVV10.", "r²SCAN+rVV10": 56.0}]}]}